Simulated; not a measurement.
{"formula": "ScCd7", "space_group": "Cmcm", "property": "electric field gradients and quadrupole couplings", "method": {"name": "r²SCAN", "program": "dft", "known_error": "In our tests on 74 crystals, 83 quadrupole couplings of various elements lay typically 10% from the measured ones, and within 25% four times in five, though small ones can be far off."}, "notes": ["The gradients are for atoms at rest. Vzz is the tensor's principal value of largest size. A coupling is the size of eQVzz/h, for the isotope's tabulated quadrupole moment Q (Stone, IAEA, INDC(NDS)-0833, 2021). A site's number counts its element's sites in the structure's order."], "caution": "Some of these results are doubtful; see the notes after them.", "structure": {"cell": {"a": 7.328, "b": 10.053, "c": 9.311}, "sites": [["Sc", "4c", 0, 0.0219, 0.25], ["Cd", "4c", 0, 0.5872, 0.25], ["Cd", "8e", 0.2899, 0, 0], ["Cd", "8f", 0, 0.209, 0.5179], ["Cd", "8g", 0.2019, 0.3005, 0.25]], "relaxed_in": "r²SCAN", "starting_structure": "a calculated one from the Materials Project"}, "values": {"sites": {"Sc": {"Vzz_1e21_V_per_m2": -0.78, "asymmetry": 0.11, "Vzz_axis": "along b", "isotope": "45Sc", "quadrupole_coupling_size_MHz": 4.13, "highest_NQR_line_MHz": 0.885}, "Cd1": {"Vzz_1e21_V_per_m2": -6.4, "asymmetry": 0.99}, "Cd2": {"Vzz_1e21_V_per_m2": 5.37, "asymmetry": 0.01}, "Cd3": {"Vzz_1e21_V_per_m2": 4.78, "asymmetry": 0.75}, "Cd4": {"Vzz_1e21_V_per_m2": -8.41, "asymmetry": 0.28}}}, "ground_state": {"method": "r²SCAN", "program": "dft", "energy_above_hull_meV_per_atom": 0, "magnetic_order": "none"}, "notes_on_the_results": {"notes": ["At Cd1, Cd2, Cd3 and Cd4, a coarser mesh of k-points may change the gradient by up to a quarter, or by 0.04 × 10²¹ V/m² where it is small.", "Where the asymmetry is near 1, Vzz's sign and axis say little."]}, "run_times": {"this_property": ["r²SCAN single point with electric field gradients, 2 runs (16 atoms): 19 s (288 k-points) and 34 s (600 k-points) on 16 vCPUs (AMD EPYC)."]}}